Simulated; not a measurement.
{"formula": "Ba2Cu(PO4)2", "space_group": "C2/m", "property": "lattice thermal conductivity", "of": {"temperature_K": 300}, "method": {"name": "the phonons' Boltzmann equation with three-phonon, four-phonon and isotope scattering but none by spins, and wave-like tunnelling between branches, on forces from r²SCAN", "program": "The DFT code, phono3py 4.13 and FourPhonon 1.3, with our own scripts for the force constants", "known_error": "In our test of r²SCAN near 300 K on 44 crystals that are bonded in three dimensions, it lay typically 13% above single crystals' measured values and 50% above polycrystals', and one in ten was off by a factor of 2. None of those was a metal or a magnet, or held hydrogen."}, "notes": ["The crystal is taken as perfectly ordered, and any mixing of its elements on one kind of site, as in a solid solution, would usually lower the conductivity, and greatly if their masses differ widely.", "The conductivity is a mean over directions, for the perfect lattice as it is at 0 K, whether or not that survives to this temperature.", "The force constants were fitted to the forces in 54 randomly displaced supercells, with Born charges found by perturbation theory with PBEsol+U, on the crystal as relaxed in that, with a U of 7 eV on Cu.", "The strongest bonds set the cubic forces' share, which says little of a loosely held atom.", "The carriers' medians are weighted by the heat that each mode carries, and that of the free path needn't be the product of the other two. These medians follow whichever modes still carry the heat, so more scattering can raise them.", "Branches are counted from the lowest at each wavevector.", "The phonons' mesh has 630 wavevectors, and a listed mode's share of the heat is that of all its equivalent wavevectors together. The modes nearest Γ also stand for the longer waves that the mesh misses, so their shares, and those of the lowest frequencies, depend on the mesh. The four-phonon rates are sampled at random, so the lifetime and share of a mode that is scattered mostly that way can be far off.", "Tunnelling between branches is in the conductivity, and is left out of the shares of the heat and of the medians.", "An element's sites are numbered in the order in which the structure lists them.", "The heat capacity and the diffusivity too are the vibrations' alone.", "Wavevectors q are in the reciprocal axes of the conventional cell.", "The remaining notes are on the crystal's structure and ground state.", "r²SCAN can choose the wrong magnetic order, or give one to a crystal that really has none."], "caution": "The crystal's structure or ground state is in some doubt; see the notes after the results.", "values": {"conductivity_W_per_m_K": 3.0, "conductivity_by_axis_W_per_m_K": {"a": 3.1, "b": 3.4, "c": 2.5}, "isotopically_pure_conductivity_W_per_m_K": 3.0, "conductivity_in_100_nm_grains_W_per_m_K": 2.2, "conductivity_by_axis_within_one_100_nm_grain_W_per_m_K": {"a": 2.0, "b": 2.7, "c": 1.9}, "frequency_below_which_heat_is_carried_in_100_nm_grains_cm-1": {"50%": 60, "90%": 193}, "percent_of_heat_by_the_lowest_three_branches_in_100_nm_grains": 65, "lattice_thermal_diffusivity_mm2_per_s": 1.7, "isochoric_heat_capacity_MJ_per_m3_K": 1.81, "heat_carriers": {"median_free_path_nm": 21, "median_speed_km_per_s": 2.4, "median_lifetime_ps": 7.8, "percent_of_heat_capacity_that_carries_half_the_heat": 1.2}, "frequency_below_which_heat_is_carried_cm-1": {"50%": 50, "90%": 161}, "percent_of_heat_by_frequency_cm-1": {"0 to 50": 53, "50 to 100": 28, "100 to 150": 7, "150 to 200": 5, "200 to 250": 1, "250 to 300": 1, "300 to 350": 1, "over 350": 4}, "percent_of_heat_by_branch": {"1": 28, "2": 26, "3": 20, "4": 4, "5": 3, "6": 2, "7 to 39": 17}, "modes_that_carry_the_most_heat": [{"branch": 2, "at": "q = (1/5, 0, 0)", "equivalent_wavevectors": 2, "frequency_cm-1": 14, "speed_km_per_s": 2.5, "lifetime_ps": 180, "percent_of_heat": 3.7}, {"branch": 3, "at": "q = (1/5, 0, 0)", "equivalent_wavevectors": 2, "frequency_cm-1": 29, "speed_km_per_s": 5.1, "lifetime_ps": 34, "percent_of_heat": 2.9}, {"branch": 1, "at": "q = (0, 1/9, 0)", "equivalent_wavevectors": 2, "frequency_cm-1": 12, "speed_km_per_s": 1.7, "lifetime_ps": 170, "percent_of_heat": 2.3}, {"branch": 3, "at": "q = (0, 1/9, 0)", "equivalent_wavevectors": 2, "frequency_cm-1": 44, "speed_km_per_s": 5.3, "lifetime_ps": 17, "percent_of_heat": 2.2}, {"branch": 1, "at": "q = (1/5, 1/9, 0)", "equivalent_wavevectors": 4, "frequency_cm-1": 19, "speed_km_per_s": 2.2, "lifetime_ps": 63, "percent_of_heat": 2.2}, {"branch": 2, "at": "q = (1/5, 1/9, 0)", "equivalent_wavevectors": 4, "frequency_cm-1": 27, "speed_km_per_s": 3.0, "lifetime_ps": 26, "percent_of_heat": 1.7}, {"branch": 2, "at": "q = (0, 0, 1/7)", "equivalent_wavevectors": 2, "frequency_cm-1": 17, "speed_km_per_s": 2.4, "lifetime_ps": 60, "percent_of_heat": 1.5}, {"branch": 3, "at": "q = (0, 1/9, 1/7)", "equivalent_wavevectors": 4, "frequency_cm-1": 48, "speed_km_per_s": 4.5, "lifetime_ps": 10, "percent_of_heat": 1.5}], "heat_capacity_weighted_anharmonic_linewidth_percent_of_frequency": 2.5, "cubic_forces_at_classical_thermal_displacements_percent_of_harmonic": 15, "four_phonon_percent_of_heat_carrying_phonons_scattering": 17, "tunnelling_percent_of_conductivity": 6}, "structure": {"cell": {"a": 12.2, "b": 5.142, "c": 6.896, "beta": 105.62}, "sites": [["Ba", "4i", 0.3262, 0, 0.2855], ["Cu", "2a", 0, 0, 0], ["P", "4i", 0.3673, 0, 0.7987], ["O", "4i", 0.2456, 0, 0.6581], ["O", "4i", 0.4539, 0, 0.6769], ["O", "8j", 0.1215, 0.2561, 0.0622]], "relaxed_in": "r²SCAN", "starting_structure": "a calculated one from the Open Quantum Materials Database"}, "ground_state": {"method": "r²SCAN", "program": "dft", "energy_above_hull_meV_per_atom": 0, "magnetic_order": "antiferromagnetic"}, "notes_on_the_results": {"notes": ["The forces are those of the antiferromagnetic state that was calculated, at 0 K. Its spins then have less symmetry than the crystal, so the fit averages the force constants over their domains, and misses the harmonic forces by 0.6%. Heat that the spins carry is left out, and so is their scattering of phonons. That scattering would lower the lattice's part, above all where the spins are disordered. In our test at 300 K, MnF₂, MnO and MnTe, and NiO and Fe₂O₃ with a U, came out at 0.7 to 1.4 times their measured conductivities, but Cr₂O₃ at 3.4 times.", "The conductivity would be 22% higher without four-phonon scattering, and 1% lower in the relaxation-time approximation.", "Our own correction for the longest sound waves, which phono3py's mesh samples poorly, gives 12% of the conductivity.", "The grains' walls are taken to scatter every phonon. The conductivity in grains includes 0.19 W/(m K) of tunnelling, which was calculated again with the walls' scattering added to the modes' widths. The values by axis within one grain include tunnelling.", "Tunnelling isn't calculated again for the mean values without four-phonon scattering and with one isotope of each element, but is held at 0.18 W/(m K).", "By the fitted force constants, the lowest optical mode at Γ is 71 cm⁻¹, moving the atoms mostly along b, with 60% of its kinetic energy on Ba and 32% on O (20% on O2); and the lowest mode of the waves that double the cell, at q = (0, 0, 1/2), is 41 cm⁻¹, moving the atoms mostly along b, with 51% of its kinetic energy on Ba, 23% on O (15% on O3), 15% on Cu and 11% on P. A mode can be low because its atoms are heavy, so these shares needn't show which atom is held most loosely.", "A separate calculation of its harmonic spectrum, by frozen waves, found no imaginary mode at its own wavevectors.", "The remaining notes are on the crystal's structure and ground state.", "The crystal's relaxation began in space group P-1 with 13 atoms in the primitive cell, and ended within 0.03 Å of the higher symmetry of space group C2/m.", "Without a U, the gap in r²SCAN of a compound with moments on an open d shell can be several times too narrow."]}, "run_times": {"this_property": ["Drawing of randomly displaced supercells: 3 s on 4 vCPUs (Intel Xeon).", "r²SCAN single point, 58 runs (spin-polarised): from 17 s (78 atoms, 6 k-points) to 3.8 min (130 atoms, 6 k-points) on 16 vCPUs, summing to 64 min.", "PBEsol+U single point, 3 runs (26 atoms, spin-polarised): from 11 s (24 k-points) to 36 s (108 k-points) on 16 vCPUs (Intel Xeon), summing to 61 s.", "PBEsol+U search for the lowest filling of the orbitals (26 atoms, 8 k-points, spin-polarised, light settings): 35 s on 4 vCPUs (Intel Xeon).", "PBEsol+U relaxation (26 atoms, 24 k-points, spin-polarised, 6 steps): 31 s on 16 vCPUs (Intel Xeon).", "PBEsol+U single point with band energies, 2 runs (26 atoms, 108 k-points, spin-polarised): 42 s (bands at 38 k-points) and 53 s (bands at 76 k-points) on 16 vCPUs (Intel Xeon).", "PBEsol+U DFPT permittivity and Born charges with their ground state (26 atoms, 48 k-points, further k-points of its own for the field's response, spin-polarised): 80 s on 16 vCPUs (Intel Xeon).", "phono3py and FourPhonon, phonon Boltzmann transport with three-phonon scattering and randomly sampled four-phonon processes, after a fit of force constants to given forces (13 atoms, 630 three-phonon q-points): 7.7 min on 16 vCPUs (AMD EPYC).", "Together these used 20 vCPU-hours."]}}